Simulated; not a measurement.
{"formula": "NiMn2(PO4)3", "space_group": "C2", "property": "Bader charges", "method": {"name": "r²SCAN+U (U = 2.4 eV on Ni and 1.7 eV on Mn), with Bader's analysis of the density", "program": "our DFT code", "known_error": "In our tests on over 100 crystals, our DFT code's and VASP's mean charges of an element differed by 0.01 e in the median, and by about 0.3 e at most, in perchlorates, where our DFT code's match a calculation with all the electrons."}, "notes": ["Sites are numbered by element in the order of the structure's list, and are given only where an element's atoms differ by 0.05 e or more.", "A Bader charge is not an oxidation state: in a salt it's usually smaller, and in an alloy it also counts how the atoms share the space.", "Our own script averages the atoms' charges, and gives any maximum of the density on a bond between two like atoms of a non-metal or metalloid to those atoms.", "The remaining notes are on the crystal's structure and ground state.", "In our tests on oxides, the gap in r²SCAN with a U missed measured ones by 0.5 eV on average, and was about as often too wide as too narrow.", "r²SCAN+U can choose the wrong magnetic order, or give one to a crystal that really has none.", "With a U, an order of the d orbitals can distort a crystal far more than it really does."], "values": {"mean_charges_e": {"Ni": 1.46, "Mn": 2.07, "P": 3.9, "O": -1.44}, "charges_of_unlike_sites_e": {"Mn1": 2.14, "Mn2": 1.99, "O1": -1.41, "O2": -1.46, "O3": -1.41, "O4": -1.5, "O5": -1.39, "O6": -1.49, "O7": -1.43, "O8": -1.5, "O9": -1.4, "O10": -1.48, "O11": -1.42, "O12": -1.4}, "mean_basin_volumes_Å3": {"Ni": 10.3, "Mn": 7.1, "P": 2.8, "O": 14.5}}, "structure": {"cell": {"a": 14.202, "b": 8.482, "c": 8.458, "beta": 125}, "sites": [["Ni", "4c", 0.2488, 0, 0.2458], ["Mn", "4c", 0.1076, 0.5008, 0.8903], ["Mn", "4c", 0.1107, 0.001, 0.3957], ["P", "2a", 0, 0.7881, 0], ["P", "2b", 0, 0.7025, 0.5], ["P", "4c", 0.1465, 0.1485, 0.7941], ["P", "4c", 0.1474, 0.3555, 0.2848], ["O", "4c", 0.031, 0.3955, 0.2452], ["O", "4c", 0.0339, 0.0946, 0.7577], ["O", "4c", 0.0546, 0.687, 0.9228], ["O", "4c", 0.0673, 0.7958, 0.4461], ["O", "4c", 0.0912, 0.5899, 0.6659], ["O", "4c", 0.0971, 0.8919, 0.1592], ["O", "4c", 0.1598, 0.416, 0.1284], ["O", "4c", 0.1618, 0.1089, 0.6377], ["O", "4c", 0.1663, 0.3306, 0.8196], ["O", "4c", 0.1689, 0.1777, 0.2982], ["O", "4c", 0.2339, 0.4341, 0.4847], ["O", "4c", 0.238, 0.0749, 0.996]], "relaxed_in": "r²SCAN+U (U = 2.4 eV on Ni and 1.7 eV on Mn)", "starting_structure": "a calculated one from the Materials Project"}, "ground_state": {"method": "r²SCAN+U", "program": "our DFT code", "energy_above_hull_meV_per_atom": 41, "magnetic_order": "antiferromagnetic"}, "notes_on_the_results": {"notes": ["The remaining notes are on the crystal's structure and ground state.", "The crystal's relaxation began in space group R-3c with 36 atoms in the primitive cell, and didn't keep that symmetry."]}, "run_times": {"this_property": ["Our DFT code, r²SCAN+U single point with Bader charges (36 atoms, 6×6×6 k-mesh, spin-polarised): 6.1 min on 16 vCPUs (AMD EPYC)."]}}